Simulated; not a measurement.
{"formula": "LaBi2Sb", "space_group": "P4/mmm", "property": "relaxed structure and formation energy", "method": {"name": "r²SCAN+rVV10", "program": "dft"}, "notes": ["The values with spin–orbit coupling rest on a further run, with no atom moved. All the others leave it out.", "The hull is built from a list of measured and predicted phases of these elements, in the same method. Most of those were relaxed by a learned potential and then loosely by DFT, which in a few left the potential's cell as it was.", "Without spin–orbit coupling, which lowers free atoms of Tl, Pb, Bi and Po, the cohesive energy is too high.", "The states at the Fermi level are averaged over about 0.1 eV.", "The formation energy is relative to double hcp La, rhombohedral Bi and rhombohedral Sb.", "Our list of phases has no other structure of this formula, so none was compared."], "values": {"formation_energy_eV_per_atom": -0.655, "energy_above_hull_meV_per_atom": 105, "cohesive_energy_eV_per_atom": 3.68, "band_gap_eV": 0.0, "states_at_fermi_level_per_eV_per_atom": 0.59, "unenhanced_sommerfeld_coefficient_mJ_per_K2_per_mol_of_atoms": 1.38, "density_g_per_cm3": 9.41, "volume_Å3_per_atom": 29.93, "magnetic_order": "none", "formation_energy_with_spin_orbit_eV_per_atom": -0.645, "band_gap_with_spin_orbit_eV": 0.0, "states_at_fermi_level_with_spin_orbit_per_eV_per_atom": 0.67, "dimensions_of_bonding": 3, "is_polar": false, "nearest_neighbours_Å": {"Bi–Bi": 3.39, "La–Sb": 3.39}, "neighbours": {"La": "4 Sb at 3.39 Å and 8 Bi at 3.54 Å [cuboctahedron]", "Bi": "4 Bi at 3.39 Å, 4 La at 3.54 Å and 4 Sb at 3.54 Å", "Sb": "4 La at 3.39 Å and 8 Bi at 3.54 Å [cuboctahedron]"}, "lowest_mixture_of_other_formulas": [{"formula": "LaSb", "space_group": "Fm-3m", "share_of_atoms": 0.5, "formation_energy_eV_per_atom": -1.52, "structure_is_from": "the Materials Project"}, {"formula": "Bi", "share_of_atoms": 0.5}], "energy_above_that_mixture_meV_per_atom": 105}, "structure": {"cell": {"a": 4.8, "c": 5.196}, "sites": [["La", "1a", 0, 0, 0], ["Bi", "2e", 0, 0.5, 0.5], ["Sb", "1c", 0.5, 0.5, 0]], "relaxed_in": "r²SCAN+rVV10", "before_relaxation": {"source": "a calculated one from the Alexandria database", "space_group": "P4/mmm", "cell": {"a": 4.858, "c": 5.193}, "sites": [["La", "1a", 0, 0, 0], ["Bi", "2e", 0, 0.5, 0.5], ["Sb", "1c", 0.5, 0.5, 0]]}}, "notes_on_the_results": {"notes": ["DFT reaches this structure both by itself and after a learned potential has taken the relaxation's first steps. No distortion of lower symmetry was looked for, except any that an order of spins or orbitals brings, so the crystal may be unstable against one.", "No lower state came from starting with parallel or opposed spins."], "on_the_method": {"known_error": "On compounds with a large volume per atom in our tests, it missed measured formation enthalpies by 0.06 eV per atom and volumes by 1.7% on average. Its competing phases and elements may have used any of our builds. Put on one zero, their energies agreed within 0.13 meV per atom in nine of ten, but about one magnetic run in fifty ended in another state."}}, "run_times": {"relaxation_and_ground_state": ["The learned potential PET-MAD, first guess at the structure, which DFT may not use (4 atoms): 9 s on 4 vCPUs (AMD EPYC).", "r²SCAN+rVV10 single point, 9 runs: from 6 s (4 atoms, 256 k-points, light settings) to 19 s (8 atoms, 128 k-points, spin-polarised, light settings) on 4 vCPUs (AMD EPYC), summing to 1.7 min.", "r²SCAN+rVV10 relaxation, 4 runs (4 atoms): from 8 s (128 k-points, 4 steps) to 15 s (320 k-points, 6 steps) on 4 vCPUs (AMD EPYC), summing to 45 s.", "r²SCAN+rVV10 relaxation (4 atoms, 1,764 k-points, 6 steps): 16 s on 16 vCPUs (AMD EPYC).", "r²SCAN+rVV10 single point with band energies (4 atoms, 360 k-points, bands at 186 k-points): 12 s on 4 vCPUs (AMD EPYC).", "r²SCAN+rVV10 single point with density of states (4 atoms, 1,296 k-points): 14 s on 4 vCPUs (AMD EPYC).", "r²SCAN+rVV10+SOC single point with density of states (4 atoms, 1,296 k-points): 18 s on 16 vCPUs (AMD EPYC).", "Together these used 21 vCPU-minutes."]}}